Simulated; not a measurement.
{"formula": "BaRhIn5", "space_group": "P4/mmm", "property": "Bader charges", "method": {"name": "r²SCAN, with Bader's analysis of the density", "program": "our DFT code", "known_error": "In our tests on over 100 crystals, our DFT code's and VASP's mean charges of an element differed by 0.01 e in the median, and by about 0.3 e at most, in perchlorates, where our DFT code's match a calculation with all the electrons."}, "notes": ["Sites are numbered by element in the order of the structure's list, and are given only where an element's atoms differ by 0.05 e or more.", "A Bader charge is not an oxidation state: in a salt it's usually smaller, and in an alloy it also counts how the atoms share the space.", "Our own script averages the atoms' charges, and gives any maximum of the density on a bond between two like atoms of a non-metal or metalloid to those atoms.", "Electrons between the atoms, as in an electride, count as an atom's unless the density has a maximum there."], "values": {"mean_charges_e": {"Ba": 1.01, "Rh": -0.97, "In": -0.01}, "charges_of_unlike_sites_e": {"In1": -0.39, "In2": 0.09}, "mean_basin_volumes_Å3": {"Ba": 25.2, "Rh": 22.9, "In": 26.7}}, "structure": {"cell": {"a": 4.795, "c": 7.892}, "sites": [["Ba", "1a", 0, 0, 0], ["Rh", "1b", 0, 0, 0.5], ["In", "1c", 0.5, 0.5, 0], ["In", "4i", 0, 0.5, 0.3146]], "relaxed_in": "r²SCAN", "starting_structure": "a calculated one from the Alexandria database"}, "ground_state": {"method": "r²SCAN", "program": "our DFT code", "energy_above_hull_meV_per_atom": 107, "magnetic_order": "none"}, "run_times": {"this_property": ["Our DFT code, r²SCAN single point with Bader charges (7 atoms, 500 k-points): 26 s on 4 vCPUs (Intel Xeon)."]}}